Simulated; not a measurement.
{"formula": "ThNi2Ge2", "space_group": "I4/mmm", "property": "Bader charges", "method": {"name": "r²SCAN, with Bader's analysis of the density", "program": "our DFT code", "known_error": "In our tests on over 100 crystals, our DFT code's and VASP's mean charges of an element differed by 0.01 e in the median, and by about 0.3 e at most, in perchlorates, where our DFT code's match a calculation with all the electrons."}, "notes": ["A Bader charge is not an oxidation state: in a salt it's usually smaller, and in an alloy it also counts how the atoms share the space.", "Our own script averages the atoms' charges, and gives any maximum of the density on a bond between two like atoms of a non-metal or metalloid to those atoms.", "Electrons between the atoms, as in an electride, count as an atom's unless the density has a maximum there.", "The values leave out spin–orbit coupling.", "The remaining notes are on the crystal's structure and ground state.", "A real form can lie above another if it is made at high pressure or temperature. DFT can also misrank two forms, as r²SCAN puts rutile above anatase, and hcp Co above bcc."], "caution": "The crystal's structure or ground state is in some doubt; see the notes after the results.", "values": {"mean_charges_e": {"Th": 1.82, "Ni": -0.4, "Ge": -0.52}, "mean_basin_volumes_Å3": {"Th": 21.6, "Ni": 13.6, "Ge": 17.4}}, "structure": {"cell": {"a": 4.167, "c": 9.649}, "sites": [["Th", "2a", 0, 0, 0], ["Ni", "4d", 0, 0.5, 0.25], ["Ge", "4e", 0, 0, 0.3667]], "relaxed_in": "r²SCAN", "starting_structure": "a calculated one from the Materials Project"}, "ground_state": {"method": "r²SCAN", "program": "our DFT code", "energy_above_hull_meV_per_atom": 21, "magnetic_order": "none"}, "notes_on_the_results": {"notes": ["The remaining notes are on the crystal's structure and ground state.", "The crystal lies 21 meV per atom above another structure of this formula, one built by analogy with a form of ThPt₂Ge₂, in space group P4/nmm."]}, "run_times": {"this_property": ["Our DFT code, r²SCAN single point with Bader charges (5 atoms, 1,125 k-points): 7 s on 4 vCPUs (AMD EPYC)."]}}